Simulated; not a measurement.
{"formula": "SrCaCu2As2", "space_group": "P-3m1", "property": "effective masses", "method": {"name": "r²SCAN without spin–orbit coupling or phonons, as the bare bands' conductivity masses, averaged over each edge's carriers at 300 K", "program": "The DFT code and BoltzTraP2 26.3.1"}, "notes": ["A carrier's mass is the harmonic mean over directions.", "The distance to the next band is the least at one k-point, among the states within 0.1 eV of the edge.", "Spin–orbit coupling splits a degenerate valence top, and can make the holes' density-of-states mass lighter.", "Coordinates of k are in the reciprocal axes of the conventional cell."], "caution": "Some of these results are doubtful; see the notes after them.", "values": {"electron_mass_mₑ": 0.87, "electron_masses_by_direction_mₑ": {"in the ab plane": 0.68, "along c": 1.9}, "electron_density_of_states_mass_mₑ": 2.8, "effective_density_of_conduction_states_at_300_K_per_cm3": 1.2e+20, "conduction_bottom_at": "near k = (0.48, 0, 0.32)", "distance_to_the_next_conduction_band_eV": 0.17, "hole_mass_mₑ": 0.2, "hole_masses_by_direction_mₑ": {"in the ab plane": 0.15, "along c": 0.86}, "hole_density_of_states_mass_mₑ": 0.4, "effective_density_of_valence_states_at_300_K_per_cm3": 6.2e+18, "valence_top_at": "Γ", "distance_to_the_next_valence_band_eV": 0.0}, "structure": {"cell": {"a": 4.203, "c": 8.244}, "sites": [["Sr", "1a", 0, 0, 0], ["Ca", "1b", 0, 0, 0.5], ["Cu", "2d", "1/3", "2/3", 0.2657], ["As", "2d", "1/3", "2/3", 0.7387]], "relaxed_in": "r²SCAN", "starting_structure": "a calculated one from the Open Quantum Materials Database"}, "ground_state": {"method": "r²SCAN", "program": "dft", "energy_above_hull_meV_per_atom": 0, "magnetic_order": "none"}, "notes_on_the_results": {"notes": ["Two bands meet at the valence top, to within 5 meV.", "The gap of these bands, 0.12 eV, is well under HSE06's with spin–orbit coupling, 0.46, so a light band's mass is probably too light.", "The remaining notes are on the crystal's structure and ground state.", "In r²SCAN, a gap as narrow as this crystal's is often half the real one, or less."], "on_the_method": {"known_error": "These bands' gap is far from HSE06's, which our tests don't cover, and a light band's mass can then be off by a factor of two or more."}}, "run_times": {"this_property": ["r²SCAN single point with band energies, 5 runs (6 atoms, 243 k-points): from 7 s (bands at 1 k-point) to 15 s (bands at 243 k-points) on 4 vCPUs (AMD EPYC), summing to 63 s.", "r²SCAN single point with band energies, 2 runs (6 atoms, 243 k-points, bands at 320 k-points): 7 s each on 16 vCPUs (AMD EPYC).", "BoltzTraP2, band interpolation and Boltzmann transport (6 atoms, 4 bands, 605 irreducible k-points): 50 s on 4 vCPUs (AMD EPYC).", "Together these used 11 vCPU-minutes."]}}